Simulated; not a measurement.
{"formula": "Rh3Sb2Te2", "space_group": "P2_1/c", "property": "relaxed structure and formation energy", "method": {"name": "r²SCAN", "program": "dft", "known_error": "On compounds other than oxides and halides in our tests, it missed measured formation enthalpies by 0.06 eV per atom and volumes by 1.6% on average. Its competing phases and elements may have used any of our builds. Put on one zero, their energies agreed within 0.13 meV per atom in nine of ten, but about one magnetic run in fifty ended in another state."}, "notes": ["A learned potential took the relaxation's first steps, and DFT finished it. No distortion of lower symmetry was looked for, except any that an order of spins or orbitals brings, so the crystal may be unstable against one.", "The values with spin–orbit coupling rest on a further run, with no atom moved. All the others leave it out.", "The hull is built from a list of measured and predicted phases of these elements, in the same method. Most of those were relaxed by a learned potential and then loosely by DFT, which in a few left the potential's cell as it was.", "In our tests the cohesive energies of 22 transition metals missed by 0.4 eV per atom on average, and a compound carries its elements' errors in proportion.", "The states at the Fermi level are averaged over about 0.1 eV.", "A label such as Rh1 counts that element's sites, in the structure's order.", "The formation energy is relative to fcc Rh, rhombohedral Sb and trigonal Te.", "Our list of phases has no other structure of this formula, so none was compared."], "structure": {"cell": {"a": 6.902, "b": 6.763, "c": 6.87, "beta": 108.72}, "sites": [["Rh", "2a", 0, 0, 0], ["Rh", "4e", 0.2701, 0.0248, 0.7417], ["Sb", "4e", 0.3798, 0.1508, 0.1214], ["Te", "4e", 0.1303, 0.6632, 0.8746]], "relaxed_in": "r²SCAN", "before_relaxation": {"source": "a calculated one from the Alexandria database", "space_group": "P2_1/c", "cell": {"a": 6.92, "b": 6.828, "c": 6.88, "beta": 108.32}, "sites": [["Rh", "2a", 0, 0, 0], ["Rh", "4e", 0.2688, 0.0235, 0.7425], ["Sb", "4e", 0.38, 0.1516, 0.1239], ["Te", "4e", 0.1305, 0.6634, 0.8758]]}}, "values": {"formation_energy_eV_per_atom": -0.422, "energy_above_hull_meV_per_atom": 79, "cohesive_energy_eV_per_atom": 4.13, "band_gap_eV": 0.0, "states_at_fermi_level_per_eV_per_atom": 0.41, "unenhanced_sommerfeld_coefficient_mJ_per_K2_per_mol_of_atoms": 0.96, "density_g_per_cm3": 8.83, "volume_Å3_per_atom": 21.69, "magnetic_order": "none", "formation_energy_with_spin_orbit_eV_per_atom": -0.415, "band_gap_with_spin_orbit_eV": 0.0, "states_at_fermi_level_with_spin_orbit_per_eV_per_atom": 0.4, "dimensions_of_bonding": 3, "is_polar": false, "nearest_neighbours_Å": {"Rh–Sb": 2.54, "Rh–Te": 2.68}, "neighbours": {"Rh1": "4 Te (2 at 2.68 and 2 at 2.69 Å), 2 Sb at 2.68 Å and 2 Rh at 2.96 Å", "Rh2": "3 Sb (1 at 2.54, 1 at 2.58 and 1 at 2.61 Å), 3 Te (1 at 2.71, 1 at 2.78 and 1 at 2.88 Å) and 1 Rh at 2.96 Å", "Sb": "4 Rh at 2.54 to 2.68 Å, 1 Sb at 3.39 Å and 2 Te at 3.52 and 3.60 Å [2 more Te at 3.75 to 3.85 Å]", "Te": "5 Rh at 2.68 to 2.88 Å and 2 Sb at 3.52 and 3.60 Å"}, "lowest_mixture_of_other_formulas": [{"formula": "RhSb", "space_group": "Pnma", "share_of_atoms": 0.381, "formation_energy_eV_per_atom": -0.524, "structure_is_from": "the Materials Project"}, {"formula": "Rh3Te4", "space_group": "C2/m", "share_of_atoms": 0.333, "formation_energy_eV_per_atom": -0.429, "structure_is_from": "the Materials Project"}, {"formula": "RhSbTe", "space_group": "P2_13", "share_of_atoms": 0.286, "formation_energy_eV_per_atom": -0.555, "structure_is_from": "the Materials Project"}], "energy_above_that_mixture_meV_per_atom": 79}, "notes_on_the_results": {"notes": ["Through its 4 Te, Rh1 shares edges with 4 Rh, and corners with 8 Rh (Rh–Te–Rh 88 to 128°). Through its 3 Te, Rh2 shares edges with 3 Rh, and corners with 6 Rh (Rh–Te–Rh 88 to 130°). That count leaves out Sb.", "No lower state came from starting with parallel spins."]}, "run_times": {"relaxation_and_ground_state": ["The learned potential PET-MAD, first guess at the structure, which DFT may not use (14 atoms): 13 s on 4 vCPUs (AMD EPYC).", "r²SCAN single point, 2 runs (14 atoms): 25 s (120 k-points, light settings) and 37 s (36 k-points, spin-polarised) on 4 vCPUs (Intel Xeon).", "r²SCAN single point, 3 runs (14 atoms): from 14 s (120 k-points, spin-polarised, light settings) to 16 s (280 k-points) on 16 vCPUs (Intel Xeon), summing to 45 s.", "r²SCAN relaxation (14 atoms, 150 k-points, 7 steps): 42 s on 16 vCPUs (Intel Xeon).", "r²SCAN single point with band energies (14 atoms, 150 k-points, bands at 222 k-points): 28 s on 16 vCPUs (Intel Xeon).", "r²SCAN single point with density of states (14 atoms, 72 k-points, 576-point k-mesh for the density of states): 24 s on 16 vCPUs (Intel Xeon).", "r²SCAN+SOC single point with density of states (14 atoms, 72 k-points, 576-point k-mesh for the density of states): 91 s on 16 vCPUs (Intel Xeon).", "Together these used 66 vCPU-minutes."]}}